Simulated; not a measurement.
{"formula": "SrIn6Sn", "space_group": "Cmmm", "property": "plasma frequency and Fermi velocity", "method": {"name": "r²SCAN", "program": "The DFT code and BoltzTraP2 26.3.1", "known_error": "In our tests on 28 metals, its plasma frequencies missed the measured ones by 13% in the median and were mostly too high, most of all in the magnets Fe and FeSn, at 1.7 and 2.6 times the measured."}, "notes": ["BoltzTraP2 interpolated the bands from 2924 irreducible k-points. The sums over the Fermi surface are at 300 K, without spin–orbit coupling. The plasma frequency is Drude's, unscreened. All electrons are taken to have one mean free path λ, which isn't calculated. Correlations that make electrons heavier are left out.", "The remaining notes are on the crystal's structure and ground state.", "r²SCAN puts grey tin, the reference for Sn, about 0.1 eV per atom too far below white tin, the metal (against the real difference in Mehl et al., arXiv:2010.07168). So a metal's formation energy can be about 0.1 eV too high for each Sn atom, as our fit to measured intermetallics also finds, with a wide scatter. That changes its energy above the hull only where elemental Sn is a competing phase."], "structure": {"cell": {"a": 7.173, "b": 11.382, "c": 5.417}, "sites": [["Sr", "2a", 0, 0, 0], ["In", "4e", 0.25, 0.25, 0], ["In", "4h", 0.2918, 0, 0.5], ["In", "4j", 0, 0.2186, 0.5], ["Sn", "2b", 0.5, 0, 0]], "relaxed_in": "r²SCAN", "starting_structure": "a calculated one from the Alexandria database"}, "values": {"plasma_frequency_eV": 6.19, "rms_fermi_velocity_1e5_m_per_s": 9.56, "resistivity_times_mean_free_path_1e-16_ohm_m2": 13.1, "lowest_plasma_frequency_eV": 5.94, "highest_plasma_frequency_eV": 6.61, "resistivity_times_mean_free_path_along_best_axis_1e-16_ohm_m2": 11.2, "resistivity_times_mean_free_path_along_worst_axis_1e-16_ohm_m2": 14.4}, "ground_state": {"method": "r²SCAN", "program": "dft", "energy_above_hull_meV_per_atom": 94, "magnetic_order": "none"}, "notes_on_the_results": {"notes": ["The plasma frequency is 6.61 eV along c, 6.01 along a and 5.94 along b, with a root mean square of 6.19. On their own k-mesh, these sums have 0.44 states per eV and atom at the Fermi level.", "The resistivity times λ is 11.2 × 10⁻¹⁶ Ω m² along c, 14.1 along a and 14.4 along b, with a harmonic mean of 13.1."]}, "run_times": {"this_property": ["r²SCAN single point with band energies (8 atoms, 192 k-points, bands at 69 k-points): 22 s on 4 vCPUs (AMD EPYC).", "r²SCAN single point with band energies, 9 runs (8 atoms, 192 k-points): from 10 s (bands at 173 k-points) to 31 s (bands at 1,462 k-points) on 16 vCPUs (AMD EPYC), summing to 3.0 min.", "BoltzTraP2, band interpolation and Boltzmann transport, 5 runs (8 atoms): from 10 s (6 bands, 69 irreducible k-points) to 55 s (7 bands, 2,924 irreducible k-points) on 4 vCPUs (Intel Xeon), summing to 1.8 min.", "Together these used 56 vCPU-minutes."]}}